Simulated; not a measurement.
{"formula": "RbTlAgCl6", "space_group": "C2", "property": "band gap", "method": {"name": "HSE06, without phonons or spin–orbit coupling, but for the values that name the coupling", "program": "dft", "known_error": "We have no test on such magnets, and in our tests on 44 magnetic insulators of 3d metals HSE06 missed the measured gap by 0.7 eV on average."}, "notes": ["Whether the gap is direct is judged in the zone of the magnetic cell, which is twice as large as the crystal's primitive cell and folds its bands.", "That is with the moments along c, and is only an estimate, since a magnet's band edges may be other states in the two methods.", "The remaining notes are on the crystal's structure and ground state.", "r²SCAN+rVV10 can choose the wrong magnetic order, or give one to a crystal that really has none."], "caution": "The crystal's structure or ground state is in some doubt; see the notes after the results.", "structure": {"cell": {"a": 7.091, "b": 11.096, "c": 7.06, "beta": 95.12}, "sites": [["Rb", "2a", 0, 0, 0], ["Tl", "2b", 0, 0.3389, 0.5], ["Ag", "2b", 0, 0.6866, 0.5], ["Cl", "4c", 0.1228, 0.5247, 0.7138], ["Cl", "4c", 0.1805, 0.2069, 0.7409], ["Cl", "4c", 0.1889, 0.8388, 0.6889]], "relaxed_in": "r²SCAN+rVV10", "starting_structure": "a calculated one from the Alexandria database"}, "values": {"band_gap_eV": 1.66, "gap_type": "indirect", "least_direct_gap_eV": 1.72, "band_gap_with_spin_orbit_eV": 1.65, "sizes_of_the_largest_moments_within_atomic_spheres_μB": {"Ag": 0.43, "Cl": 0.13}}, "ground_state": {"method": "r²SCAN+rVV10", "program": "dft", "energy_above_hull_meV_per_atom": 54, "band_gap_eV": 0.68, "band_gap_with_spin_orbit_eV": 0.67, "magnetic_order": "antiferromagnetic", "kind_of_order_is_decided_in_this_method": false}, "notes_on_the_results": {"notes": ["The gap with spin–orbit coupling is HSE06's, less the 0.01 eV that the coupling takes from the gap in r²SCAN+rVV10 on this structure.", "The remaining notes are on the crystal's structure and ground state.", "The magnetic order is undecided, since the lowest states are too close to rank with confidence.", "The gap depends on the order: in r²SCAN+rVV10 and on the same k-points, another state, with a net moment of 1.0 μB per formula unit, has a gap that is 0.09 eV narrower."]}, "run_times": {"this_property": ["HSE06 single point with band energies (18 atoms, 18 k-points, bands at 7 k-points, spin-polarised): 82 s on 32 vCPUs (Intel Xeon)."]}}